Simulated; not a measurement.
{"formula": "Al4V2O9", "space_group": "P-3c1", "property": "relaxed structure and formation energy", "method": {"name": "r²SCAN+U (U = 1 eV on V)", "program": "dft", "known_error": "On oxides and halides with a U in our tests, it missed measured formation enthalpies by 0.03 eV per atom and volumes by 1% on average. Its competing phases and elements may have used any of our builds. Put on one zero, their energies agreed within 0.13 meV per atom in nine of ten, but about one magnetic run in fifty ended in another state."}, "notes": ["A learned potential took the relaxation's first steps, and DFT finished it. No distortion of lower symmetry was looked for, except any that an order of spins or orbitals brings, so the crystal may be unstable against one.", "The hull is built from a list of measured and predicted phases of these elements, in the same method. Most of those were relaxed by a learned potential and then loosely by DFT, which in a few left the potential's cell as it was.", "The energies of the metals with a U, and of O₂, F₂ and Cl₂, each have a shift that is fitted to measured formation enthalpies.", "A label such as Al1 counts that element's sites, in the structure's order.", "The formation energy is relative to fcc Al, V's fitted energy and O₂'s fitted energy.", "Our list of phases has no other structure of this formula, so none was compared.", "Its gap is called direct or indirect in the zone of the magnetic cell, which is twice as large as the crystal's primitive cell and folds its bands.", "In our tests on oxides, the gap in r²SCAN with a U missed measured ones by 0.5 eV on average, and was about as often too wide as too narrow.", "r²SCAN+U can choose the wrong magnetic order, or give one to a crystal that really has none."], "caution": "Some of these results are doubtful; see the notes after them.", "values": {"formation_energy_eV_per_atom": -3.068, "energy_above_hull_meV_per_atom": 36, "band_gap_eV": 1.12, "gap_is_direct": true, "least_direct_gap_eV": 1.12, "density_g_per_cm3": 4.31, "volume_Å3_per_atom": 9.08, "magnetic_order": "antiferromagnetic", "kind_of_order_is_decided_in_this_method": true, "net_moment_μB_per_formula_unit": 0.0, "dimensions_of_bonding": 3, "is_polar": false, "nearest_neighbours_Å": {"Al–O": 1.86, "V–O": 1.97}, "neighbours": {"Al1": "6 O (3 at 1.86 and 3 at 1.96 Å) [AlO₆ octahedron, angles 80 to 101°]", "Al2": "6 O (3 at 1.88 and 3 at 1.99 Å) [AlO₆ octahedron, angles 78 to 100°]", "V": "6 O (3 at 1.97 and 3 at 2.08 Å) [VO₆ octahedron, angles 81 to 103°]", "O1": "2 Al at 1.88 Å (124° apart) and 2 V at 2.08 Å", "O2": "3 Al (1 at 1.86, 1 at 1.96 and 1 at 1.99 Å) and 1 V at 1.97 Å"}, "shortest_distances_of_other_pairs_Å": {"Al–Al": 2.68, "V–V": 2.76, "Al–V": 2.86}, "lowest_mixture_of_other_formulas": [{"formula": "Al2O3", "space_group": "R-3c", "share_of_atoms": 0.667, "formation_energy_eV_per_atom": -3.397, "structure_is_from": "the Materials Project"}, {"formula": "V2O3", "space_group": "C2/c", "share_of_atoms": 0.333, "formation_energy_eV_per_atom": -2.517, "structure_is_from": "the Materials Project"}], "energy_above_that_mixture_meV_per_atom": 36}, "structure": {"cell": {"a": 4.873, "c": 13.247}, "sites": [["Al", "4d", "1/3", "2/3", 0.018], ["Al", "4d", "1/3", "2/3", 0.3158], ["V", "4c", 0, 0, 0.1458], ["O", "6f", 0.3191, 0, 0.25], ["O", "12g", 0.027, 0.3766, 0.9185]], "relaxed_in": "r²SCAN+U (U = 1 eV on V)", "before_relaxation": {"source": "a calculated one from the Alexandria database", "space_group": "P-3c1", "cell": {"a": 4.932, "c": 13.42}, "sites": [["Al", "4d", "1/3", "2/3", 0.018], ["Al", "4d", "1/3", "2/3", 0.3159], ["V", "4c", 0, 0, 0.1457], ["O", "6f", 0.32, 0, 0.25], ["O", "12g", 0.0273, 0.3782, 0.9188]]}}, "notes_on_the_results": {"notes": ["Through its 6 O, Al1 shares a face with 1 Al, edges with 3 Al, and corners with 3 Al (Al–O–Al 136°) and 6 V. Through its 6 O, Al2 shares a face with 1 Al, edges with 3 V, and corners with 6 Al (Al–O–Al 124 to 136°) and 3 V. Through its 6 O, V shares a face with 1 V, edges with 3 Al, and corners with 9 Al.", "Occupations of the d shells' natural orbitals, out of 1 for each spin, with U = 1 eV on V: V, majority 0.99 × 2, 0.25 × 2, 0.12 and minority 0.21 × 2, 0.10, 0.07 × 2.", "The electrons with a U may settle in several states, and this is the lowest that a search found in this cell."]}, "run_times": {"relaxation_and_ground_state": ["The learned potential PET-OMat, first guess at the structure, which DFT may not use (30 atoms): 10 s on 4 vCPUs (AMD EPYC).", "r²SCAN+U single point, 2 runs (30 atoms, 50 k-points, spin-polarised): 17 s each on 4 vCPUs (AMD EPYC).", "r²SCAN+U single point, 15 runs (spin-polarised): from 6 s (30 atoms, 72 k-points, light settings) to 36 s (60 atoms, 72 k-points) on 16 vCPUs (AMD EPYC), summing to 3.7 min.", "r²SCAN+U search for the lowest filling of the orbitals, 2 runs (spin-polarised, light settings): 26 s (60 atoms, 6 k-points) and 66 s (30 atoms, 9 k-points) on 4 vCPUs (AMD EPYC).", "r²SCAN+U relaxation (30 atoms, 72 k-points, spin-polarised, 5 steps): 13 s on 16 vCPUs (AMD EPYC).", "r²SCAN+U single point (30 atoms, 72 k-points, light settings): 9 s on 4 vCPUs (AMD EPYC).", "r²SCAN+U single point with band energies, 2 runs (60 atoms, 72 k-points, spin-polarised): 34 s (bands at 6 k-points) and 82 s (bands at 72 k-points) on 16 vCPUs (AMD EPYC).", "Together these used 1.7 vCPU-hours."]}}